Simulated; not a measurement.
{"formula": "Pa(SO4)2Cl", "space_group": "P-3m1", "property": "electric field gradients and quadrupole couplings", "method": {"name": "r²SCAN", "program": "dft", "known_error": "In our tests on 74 crystals, 83 quadrupole couplings of various elements lay typically 10% from the measured ones, and within 25% four times in five, though small ones can be far off."}, "notes": ["The gradients are for atoms at rest. Vzz is the tensor's principal value of largest size. A coupling is the size of eQVzz/h, for the isotope's tabulated quadrupole moment Q (Stone, IAEA, INDC(NDS)-0833, 2021). A site's number counts its element's sites in the structure's order. The gradients are calculated with harder PAW data than usual, which can change the gradients at elements other than Pa by about a tenth.", "Spin–orbit coupling is left out, which can move the gradients at and beside Pa. In our tests it moved some heavy elements' by next to nothing, and Bi's in Bi₂Se₃ by over half.", "The remaining notes are on the crystal's structure and ground state.", "Few compounds of Pa have been made, so a missing competing phase is likelier than usual.", "Where empty 5f levels set the gap, that in r²SCAN can be far narrower than a hybrid functional's, and we haven't tested it against measurement.", "With spin–orbit coupling a gap in r²SCAN is usually too narrow, so it needn't be nearer the real one than the gap without."], "structure": {"cell": {"a": 6.018, "c": 5.535}, "sites": [["Pa", "1a", 0, 0, 0], ["S", "2d", "1/3", "2/3", 0.2475], ["Cl", "1b", 0, 0, 0.5], ["O", "2d", "1/3", "2/3", 0.5045], ["O", "6i", 0.2016, 0.7984, 0.1417]], "relaxed_in": "r²SCAN", "starting_structure": "a calculated one from the Alexandria database"}, "values": {"sites": {"Pa": {"Vzz_1e21_V_per_m2": 46.5, "asymmetry": 0.0, "Vzz_axis": "along c"}, "S": {"Vzz_1e21_V_per_m2": -5.2, "asymmetry": 0.0, "isotope": "33S", "quadrupole_coupling_size_MHz": 8.73, "highest_NQR_line_MHz": 4.37}, "Cl": {"Vzz_1e21_V_per_m2": 15.1, "asymmetry": 0.0, "isotope": "35Cl", "quadrupole_coupling_size_MHz": 29.8, "highest_NQR_line_MHz": 14.9}, "O1": {"Vzz_1e21_V_per_m2": 11.8, "asymmetry": 0.0, "isotope": "17O", "quadrupole_coupling_size_MHz": 7.31, "highest_NQR_line_MHz": 2.19}, "O2": {"Vzz_1e21_V_per_m2": 14.6, "asymmetry": 0.01, "isotope": "17O", "quadrupole_coupling_size_MHz": 9.04, "highest_NQR_line_MHz": 2.71}}}, "ground_state": {"method": "r²SCAN", "program": "dft", "energy_above_hull_meV_per_atom": 0, "magnetic_order": "none"}, "run_times": {"this_property": ["r²SCAN single point with electric field gradients (12 atoms, 252 k-points, 800 eV cutoff): 40 s on 4 vCPUs (Intel Xeon)."]}}